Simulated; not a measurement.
{"formula": "InSn4S5", "space_group": "I4/m", "property": "Mössbauer parameters", "of": {"nucleus": "119Sn"}, "method": {"name": "r²SCAN", "program": "dft", "known_error": "In our tests its isomer shifts missed 27 measured ones by 0.12 mm/s on average, and its splittings were typically a quarter off, and too large for tin(II)."}, "notes": ["The parameters are for atoms at rest. Velocities are for the γ ray of 23.87 keV. The splitting has the sign of eQVzz, for the excited level's tabulated quadrupole moment Q of −132 mb (Stone, IAEA, INDC(NDS)-0833, 2021).", "The isomer shift is against CaSnO₃ or SnO₂, from the density at the nucleus by a straight line that is fitted to the measured shifts of 27 sites. How well it ranks similar crystals hasn't been tested.", "Spin–orbit coupling is left out, which can move the gradients at and beside In and Sn. In our tests it moved some heavy elements' by next to nothing, and Bi's in Bi₂Se₃ by over half.", "Where the asymmetry is near 1, the signs and Vzz's axis say little."], "structure": {"cell": {"a": 9.155, "c": 5.769}, "sites": [["In", "2a", 0, 0, 0], ["Sn", "8h", 0.2014, 0.3969, 0], ["S", "2b", 0, 0, 0.5], ["S", "8h", 0.1041, 0.7087, 0]], "relaxed_in": "r²SCAN", "starting_structure": "a calculated one from the Alexandria database"}, "values": {"sites": {"Sn": {"isomer_shift_mm_per_s": 3.8, "quadrupole_splitting_mm_per_s": 0.2, "Vzz_1e21_V_per_m2": -2.15, "asymmetry": 0.85, "Vzz_axis": "at right angles to c (towards a neighbouring S)"}}}, "ground_state": {"method": "r²SCAN", "program": "dft", "energy_above_hull_meV_per_atom": 128, "magnetic_order": "none"}, "notes_on_the_results": {"notes": ["By Löwdin's projections, Sn's valence shell holds 1.87 s and 1.64 p electrons, of which the p orbital along the axis of Vzz holds 0.56 electrons, and the two across it 0.54 each on average. These counts move charge from anions to cations, so they compare only between sites with like neighbours, and to about 0.03 electron. In our tests an imbalance of under 0.2 electron followed the gradient poorly. In a few test crystals an s electron was worth about +3.6 mm/s of shift, and a p electron −0.4."]}, "run_times": {"this_property": ["r²SCAN single point with electric field gradients, 2 runs (10 atoms): 8 s (768 k-points) and 15 s (2,048 k-points) on 16 vCPUs (AMD EPYC).", "r²SCAN single point (10 atoms, 360 k-points): 17 s on 4 vCPUs (Intel Xeon).", "Together these used 7.3 vCPU-minutes."]}}